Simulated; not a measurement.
{"formula": "Al2SbAs", "space_group": "P-4m2", "property": "a dopant's or impurity's charge states, levels and formation energy", "of": {"defect": "Pd on Al's site"}, "series": ["Guests on Al's site in Al2SbAs (P-4m2)", "Pd on Al's site in different crystals"], "results": {"r²SCAN+rVV10": {"method": {"name": "r²SCAN+rVV10 supercell at one k-point, searched from several starting structures in PBEsol, corrected for its size, and set against HSE06's band edges, with the energies of the states that are stable or nearly so from a larger supercell of 96 atoms at four k-points", "program": "VASP 6.6.1 for the supercells and the alignment of the band edges, and our DFT code for the host's permittivities, gap in HSE06 and competing phases, with our own scripts for the search, the relaxations and the size correction", "known_error": "As it's run here, against 33 measured levels of 4d and 5d metals on a site (21 in Si or Ge), this method was 0.18 eV off on average, or 14% of the gap (35% at worst), and mostly too high, where guessing mid-gap is 26% off. Any that it didn't find in the gap (5) count as at its edge. That passed our mark. The tests of the method as it's run here weren't blind: the calculation, and our rules for which values count, were refined after results on those cases had been seen, though nothing was fitted to them. Formation energies were checked only for 8 interstitial 3d metals in Si, and were 0.43 eV (16%) from measured ones on average, and mostly too low.", "formation_energies": "They are VASP's, all raised by 0.06 eV, which is our DFT code's difference from it on single points at a charge of 0, each with its own elements. That is because VASP's PAW files here are lighter."}, "values": {"host_band_gap_in_HSE06_eV": 1.33, "stable_charges": [1, 0, -1], "transition_levels": [{"charges": "+1/0", "above_valence_band_eV": 0.39, "below_conduction_band_eV": 0.95}, {"charges": "0/-1", "above_valence_band_eV": 0.86, "below_conduction_band_eV": 0.47}], "formation_energy_with_fermi_level_at_valence_band_top_eV": {"+2": 2.82, "+1": 2.3, "0": 2.68, "-1": 3.54, "-2": 4.91, "-3": 7.05}, "formation_energy_with_fermi_level_in_mid_gap_eV": 2.68, "growth_for_these_energies": {"favours_the_defect": "most", "chemical_potentials_from_elements_at_0_K_eV": {"Pd": -1.36, "Al": -0.48}, "in_equilibrium_with": ["the phases into which the crystal would decompose, in its place", "elemental Sb", "solid AlSb from the Materials Project", "solid PdAl from the Materials Project"]}, "unpaired_electrons": {"+1": 0, "0": 1, "-1": null}}, "bader_charges": {"method": "Bader's partition of r²SCAN+rVV10's density in our DFT code, on VASP's structures and spins, in units of e. They are usually much smaller than formal charges.", "by_the_cell's_charge": {"+1": {"guest": -0.2, "atom_that_it_replaces": 1.99, "nearest_neighbours": [{"element": "Sb", "count": 2, "mean_charge": -1.07, "in_the_perfect_crystal": -1.91}, {"element": "As", "count": 2, "mean_charge": -1.54, "in_the_perfect_crystal": -2.06}]}, "0": {"guest": -0.23, "atom_that_it_replaces": 1.99, "nearest_neighbours": [{"element": "Sb", "count": 2, "mean_charge": -1.16, "in_the_perfect_crystal": -1.91}, {"element": "As", "count": 2, "mean_charge": -1.68, "in_the_perfect_crystal": -2.06}]}, "−1": {"guest": -0.32, "atom_that_it_replaces": 1.99, "nearest_neighbours": [{"element": "Sb", "count": 2, "mean_charge": -1.24, "in_the_perfect_crystal": -1.91}, {"element": "As", "count": 2, "mean_charge": -1.8, "in_the_perfect_crystal": -2.06}]}}}, "second_code": {"method": "Our DFT code repeated the stable states in r²SCAN+rVV10 as single points on VASP's structures and spins, with its own PAW files and its own energies of the elements. It then searched each for a lower electronic state, with the spin free and the atoms held. The structures, the band edges, any change in a larger supercell and any hydrogen-like estimate are taken from the first calculation, so those aren't checked.", "levels_above_valence_band": {"(+1/0)": {"VASP_eV": 0.39, "dft_eV": 0.38, "difference_as_percent_of_the_gap": -0.2}, "(0/−1)": {"VASP_eV": 0.86, "dft_eV": 0.86, "difference_as_percent_of_the_gap": -0.1}}, "formation_energy_from_the_elements_in_mid_gap": {"VASP_eV": 1.74, "dft_eV": 1.8, "difference_as_percent": 3.5}, "search_by_charge": {"+1": "It found no state more than 0.05 eV lower.", "0": "It found no state more than 0.05 eV lower.", "−1": "It found no state more than 0.05 eV lower."}}, "g0w0": {"method": "Our DFT code ran G₀W₀ from r²SCAN, without spin–orbit coupling, on the host's own cell, with a k-mesh of 4×4×3, and on the defect's closed shells, with the supercell's 48 sites and one k-point. A closed shell's quasiparticle gives the level with the atoms held, and our own code corrects that for the cell's size, taking its charge as a point. VASP's energy of the relaxation that follows is added where an electron leaves, and subtracted where one arrives. A level that takes several electrons at once is the mean of its steps. These levels weren't converged in the cell's size or checked against measurements, and a d or f level can depend strongly on the functional from which G₀W₀ starts.", "host's_gap_eV": 1.6, "levels": {"(+1/0)": {"r²SCAN+rVV10's_level_as_percent_of_HSE06's_gap": 29, "G₀W₀'s_level_above_its_valence_band_eV": 0.39, "as_percent_of_its_gap": 24, "steps": [{"from_charge": 1, "to_charge": 0, "G₀W₀'s_level_with_the_atoms_held_eV": 0.48, "r²SCAN+rVV10's_relaxation_energy_eV": 0.15, "change_in_a_larger_supercell_eV": 0.06}]}, "(0/−1)": {"r²SCAN+rVV10's_level_as_percent_of_HSE06's_gap": 64, "G₀W₀'s_level_above_its_valence_band_eV": 0.94, "as_percent_of_its_gap": 59, "steps": [{"from_charge": -1, "to_charge": 0, "G₀W₀'s_level_with_the_atoms_held_eV": 0.71, "r²SCAN+rVV10's_relaxation_energy_eV": 0.17, "change_in_a_larger_supercell_eV": 0.07}]}}}}, "HSE06": {"method": {"name": "HSE06 supercell at one k-point, with the atoms relaxed from where r²SCAN+rVV10 left them after a search in PBEsol, and corrected for its size, with r²SCAN+rVV10's changes of energy in a larger supercell of 96 atoms at four k-points", "program": "Our DFT code, after the semilocal runs in VASP 6.6.1, with our own scripts for the search, the relaxations and the size correction", "known_error": "As it's run here, against 33 measured levels of 4d and 5d metals on a site (21 in Si or Ge), this method was 0.12 eV off on average, or 10% of the gap (32% at worst), and mostly too high, where guessing mid-gap is 26% off. Any that it didn't find in the gap (6) count as at its edge. That passed our mark. The tests of the method as it's run here weren't blind: the calculation, and our rules for which values count, were refined after results on those cases had been seen, though nothing was fitted to them."}, "values": {"host_band_gap_eV": 1.34, "stable_charges": [1, 0, -1, -2], "transition_levels": [{"charges": "+1/0", "above_valence_band_eV": 0.26, "below_conduction_band_eV": 1.08}, {"charges": "0/-1", "above_valence_band_eV": 0.73, "below_conduction_band_eV": 0.61}, {"charges": "-1/-2", "above_valence_band_eV": 1.3, "below_conduction_band_eV": 0.05}], "capture_of_a_carrier": {"check_of_the_relaxation_energy": {"method": "r²SCAN+rVV10 in VASP, on its own structures, corrected for each cell's size", "in_the_first_supercell_at_one_k_point_eV": 0.17, "in_96_atoms_with_four_k_points_eV": 0.12, "note": "With those four the defect's level is a partly filled band, which can hide a real Jahn–Teller distortion, so that cell's value may itself be too low."}, "charge_before": -1, "captures": "hole", "zero_phonon_line_eV": 0.73, "relaxation_energy_eV": 0.21, "mean_phonon_energy_meV": 24, "huang_rhys_factor": 8.8, "classical_barrier_to_nonradiative_capture_eV": 0.33, "emission_peak_if_radiative_eV": 0.53, "emission_width_at_300_K_eV": 0.25}}}, "DD-RSH-CAM": {"method": {"name": "DD-RSH-CAM supercell at one k-point, with the atoms relaxed from where r²SCAN+rVV10 left them after a search in PBEsol, and corrected for its size, with r²SCAN+rVV10's changes of energy in a larger supercell of 96 atoms at four k-points", "program": "Our DFT code, after the semilocal runs in VASP 6.6.1, with our own scripts for the search, the relaxations and the size correction", "known_error": "As it's run here, against 31 measured levels of 4d and 5d metals on a site (21 in Si or Ge), this method was 0.17 eV off on average, or 13% of the gap (32% at worst), and mostly too high, where guessing mid-gap is 25% off. Any that it didn't find in the gap (6) count as at its edge. That passed our mark. It gave no value for 2 more. The tests of the method as it's run here weren't blind: the calculation, and our rules for which values count, were refined after results on those cases had been seen, though nothing was fitted to them."}, "values": {"host_band_gap_eV": 1.42, "stable_charges": [1, 0, -1, -2], "transition_levels": [{"charges": "+1/0", "above_valence_band_eV": 0.29, "below_conduction_band_eV": 1.13}, {"charges": "0/-1", "above_valence_band_eV": 0.78, "below_conduction_band_eV": 0.64}, {"charges": "-1/-2", "above_valence_band_eV": 1.32, "below_conduction_band_eV": 0.1}], "capture_of_a_carrier": {"check_of_the_relaxation_energy": {"method": "r²SCAN+rVV10 in VASP, on its own structures, corrected for each cell's size", "in_the_first_supercell_at_one_k_point_eV": 0.17, "in_96_atoms_with_four_k_points_eV": 0.12, "note": "With those four the defect's level is a partly filled band, which can hide a real Jahn–Teller distortion, so that cell's value may itself be too low."}, "charge_before": -1, "captures": "hole", "zero_phonon_line_eV": 0.78, "relaxation_energy_eV": 0.22, "mean_phonon_energy_meV": 23, "huang_rhys_factor": 9.5, "classical_barrier_to_nonradiative_capture_eV": 0.36, "emission_peak_if_radiative_eV": 0.56, "emission_width_at_300_K_eV": 0.26}}}}, "formation_energy_from_the_elements_in_mid_gap": {"about": "The guest comes from its element at 0 K, and any atom that it replaces returns to its own, so no compound limits their chemical potentials. The Fermi level is in the middle of HSE06's gap, and each method has its own lowest charge there. The elements have r²SCAN's structures and magnetic orders in each method, but for weak moments and moves worth under 0.05 eV, and any change that r²SCAN found in a larger supercell is added in each. Unless it's noted otherwise, the r²SCAN and rev-vdW-DF2 values are VASP's, shifted by our DFT code's difference from it on single points in r²SCAN. The HSE06 value comes from the same code and supercells as its levels, with no dispersion forces. The rev-vdW-DF2 value comes from single points in VASP on r²SCAN's structures and spins, at each charge within 0.5 eV of the lowest in r²SCAN. HSE06's and rev-vdW-DF2's formation energies haven't been checked against measurements. HSE06's value rests on elemental Pd, and a hybrid is poorly suited to a metal with partly filled d bands.", "r²SCAN+rVV10": {"program": "VASP, shifted towards our DFT code", "charge": 0, "energy_eV": 1.8}, "HSE06": {"program": "our DFT code", "charge": 0, "energy_eV": 1.56, "by_charge_with_fermi_level_at_valence_band_top_eV": {"+1": 1.3, "0": 1.56, "−1": 2.29, "−2": 3.59}}, "rev-vdW-DF2": {"program": "VASP, shifted towards our DFT code", "charge": 0, "energy_eV": 1.6}, "agreement": {"on_the_sign": "they agree", "spread_eV": 0.24, "spread_as_percent_of_the_mean_size": 15}}, "explaining_quantities": {"about": "These are for the first supercell, and the charges that came out stable, except those whose energy is only an estimate. Each functional relaxes from the last one's structure, and stops once it's predicted to gain under 8 meV more (16 in r²SCAN, after its first step), so distances may be a few hundredths of an Å off its own minimum, or still the last one's. One k-point can split bonds that should be equal, by as much as 6% for a soft centre in a narrow gap, and so a splitting of that size doesn't show a real distortion. A guest's move off its site may be false too. Orbitals are Kohn–Sham ones at the supercell's one k-point, which misses the band edges, and count from that functional's own valence-band top with no correction for the cell's charge, so they aren't transition levels. The nearest atoms needn't all be bonded.", "host_band_edges_on_r²SCAN+rVV10's_structure_with_the_mean_potentials_aligned": {"r²SCAN+rVV10": {"valence_band_top_eV": 0.0, "conduction_band_bottom_eV": 1.02}, "HSE06": {"valence_band_top_eV": -0.25, "conduction_band_bottom_eV": 1.08}}, "host_static_permittivity_in_r²SCAN_principal_values": [11.1, 11.1, 11.2], "r²SCAN+rVV10": {"moments_and_shares": "within VASP's atomic spheres", "nearest_atoms_of_the_replaced_atom_Å": {"As": [2.49, 2.5], "Sb": [2.63, 2.63]}, "by_charge": {"+1": {"nearest_atoms_Å": {"As": [2.44, 2.45], "Sb": [2.65, 2.65]}, "guest_off_its_site_Å": 0.35, "largest_move_of_a_host_atom_Å": 0.22, "the_cell's_moment_μB": 0, "highest_filled_orbital": {"eV": -0.23, "percent_on_the_guest": 15}, "lowest_empty_orbital": {"eV": 0.28, "percent_on_the_guest": 41}}, "0": {"nearest_atoms_Å": {"As": [2.48, 2.48], "Sb": [2.62, 2.62]}, "guest_off_its_site_Å": 0.25, "largest_move_of_a_host_atom_Å": 0.2, "the_cell's_moment_μB": 1, "moment_on_the_guest_μB": 0.31, "highest_filled_orbital": {"eV": 0.13, "percent_on_the_guest": 40}, "lowest_empty_orbital": {"eV": 0.51, "percent_on_the_guest": 47}}, "-1": {"is_settled": false, "nearest_atoms_Å": {"As": [2.5, 2.51], "Sb": [2.57, 2.57]}, "guest_off_its_site_Å": 0.09, "largest_move_of_a_host_atom_Å": 0.23, "the_cell's_moment_μB": 0, "highest_filled_orbital": {"eV": 0.35, "percent_on_the_guest": 50}, "lowest_empty_orbital": {"eV": 0.87, "percent_on_the_guest": 41}}}}, "HSE06": {"moments_and_shares": "Hirshfeld's and Voronoi's, in our DFT code", "nearest_atoms_of_the_replaced_atom_Å": {"As": [2.5, 2.5], "Sb": [2.62, 2.62]}, "by_charge": {"+1": {"nearest_atoms_Å": {"As": [2.43, 2.44], "Sb": [2.64, 2.65]}, "guest_off_its_site_Å": 0.39, "largest_move_of_a_host_atom_Å": 0.24, "the_cell's_moment_μB": 0, "highest_filled_orbital": {"eV": -0.29, "percent_on_the_guest": 5}, "lowest_empty_orbital": {"eV": 0.64, "percent_on_the_guest": 24}}, "0": {"nearest_atoms_Å": {"As": [2.48, 2.48], "Sb": [2.61, 2.61]}, "guest_off_its_site_Å": 0.27, "largest_move_of_a_host_atom_Å": 0.22, "the_cell's_moment_μB": 1, "moment_on_the_guest_μB": 0.35, "highest_filled_orbital": {"eV": 0.03, "percent_on_the_guest": 20}, "lowest_empty_orbital": {"eV": 0.86, "percent_on_the_guest": 30}}, "-1": {"nearest_atoms_Å": {"As": [2.51, 2.52], "Sb": [2.56, 2.56]}, "guest_off_its_site_Å": 0.09, "largest_move_of_a_host_atom_Å": 0.25, "the_cell's_moment_μB": 0, "highest_filled_orbital": {"eV": 0.2, "percent_on_the_guest": 26}, "lowest_empty_orbital": {"eV": 1.28, "percent_on_the_guest": 24}}, "-2": {"nearest_atoms_Å": {"As": [2.49, 2.5], "Sb": [2.59, 2.59]}, "guest_off_its_site_Å": 0.14, "largest_move_of_a_host_atom_Å": 0.18, "the_cell's_moment_μB": 1, "moment_on_the_guest_μB": 0.33, "highest_filled_orbital": {"eV": 0.77, "percent_on_the_guest": 22}, "lowest_empty_orbital": {"eV": 1.69, "percent_on_the_guest": 29}}}}, "DD-RSH-CAM": {"moments_and_shares": "Hirshfeld's and Voronoi's, in our DFT code", "nearest_atoms_of_the_replaced_atom_Å": {"As": [2.5, 2.5], "Sb": [2.62, 2.62]}, "by_charge": {"+1": {"nearest_atoms_Å": {"As": [2.43, 2.44], "Sb": [2.64, 2.65]}, "guest_off_its_site_Å": 0.4, "largest_move_of_a_host_atom_Å": 0.25, "the_cell's_moment_μB": 0, "highest_filled_orbital": {"eV": -0.3, "percent_on_the_guest": 4}, "lowest_empty_orbital": {"eV": 0.77, "percent_on_the_guest": 23}}, "0": {"nearest_atoms_Å": {"As": [2.48, 2.48], "Sb": [2.61, 2.61]}, "guest_off_its_site_Å": 0.27, "largest_move_of_a_host_atom_Å": 0.22, "the_cell's_moment_μB": 1, "moment_on_the_guest_μB": 0.39, "highest_filled_orbital": {"eV": -0.02, "percent_on_the_guest": 17}, "lowest_empty_orbital": {"eV": 0.99, "percent_on_the_guest": 17}}, "-1": {"nearest_atoms_Å": {"As": [2.51, 2.52], "Sb": [2.55, 2.55]}, "guest_off_its_site_Å": 0.08, "largest_move_of_a_host_atom_Å": 0.25, "the_cell's_moment_μB": 0, "highest_filled_orbital": {"eV": 0.14, "percent_on_the_guest": 22}, "lowest_empty_orbital": {"eV": 1.4, "percent_on_the_guest": 23}}, "-2": {"nearest_atoms_Å": {"As": [2.49, 2.5], "Sb": [2.59, 2.59]}, "guest_off_its_site_Å": 0.13, "largest_move_of_a_host_atom_Å": 0.18, "the_cell's_moment_μB": 1, "moment_on_the_guest_μB": 0.36, "highest_filled_orbital": {"eV": 0.71, "percent_on_the_guest": 18}, "lowest_empty_orbital": {"eV": 1.85, "percent_on_the_guest": 29}}}}}, "structure": {"host": {"relaxed_in": "r²SCAN+rVV10", "relaxed_by": "our DFT code", "cell": {"a": 4.179, "c": 5.918}, "sites": [["Al", "2g", 0, 0.5, 0.2691], ["Sb", "1a", 0, 0, 0], ["As", "1c", 0.5, 0.5, 0.5]], "starting_structure": "an ordered model of a disordered alloy, made by putting other elements into a structure from the Materials Project or the Crystallography Open Database and relaxing it with the learned potential PET-OMat"}, "defect_in_r²SCAN+rVV10": {"supercell_vectors_Å": [[-4.179, -8.358, -5.918], [4.179, -8.358, 5.918], [-8.358, 4.179, 5.918]], "the_16_nearest_atoms_from_the_guest_by_charge_Å": {"+1": [["As", -2.27, -0.02, 0.89], ["As", 2.27, -0.01, 0.92], ["Sb", 0.01, -1.94, -1.8], ["Sb", 0.01, 1.94, -1.81], ["Al", -2.11, 2.06, 2.3], ["Al", 2.09, 2.07, 2.35], ["Al", 2.1, -2.08, 2.34], ["Al", -2.12, -2.09, 2.31], ["Al", -0.02, 4.16, -0.25], ["Al", 0.03, -4.16, -0.25], ["Al", 4.35, -0.01, -0.38], ["Al", -4.4, 0.01, -0.35], ["Sb", -0.02, 2.05, 3.92], ["Sb", -0.02, -2.07, 3.91], ["Al", -2.11, -2.03, -3.46], ["Al", -2.11, 2.03, -3.46]], "0": [["As", 2.23, 0.0, 1.07], ["As", -2.25, -0.01, 1.04], ["Sb", -0.02, -1.9, -1.8], ["Sb", -0.01, 1.9, -1.81], ["Al", -2.14, 2.04, 2.43], ["Al", 2.09, 2.05, 2.46], ["Al", 2.1, -2.06, 2.45], ["Al", -2.14, -2.06, 2.43], ["Al", -0.03, 4.08, -0.2], ["Al", 0.02, -4.09, -0.2], ["Al", 4.29, 0.0, -0.25], ["Al", -4.33, 0.0, -0.24], ["Al", 2.08, -2.04, -3.43], ["Al", 2.09, 2.04, -3.44], ["Al", -2.11, 2.04, -3.43], ["Sb", -0.02, -2.07, 4.01]], "-1, not settled": [["As", 2.14, 0.02, 1.28], ["As", -2.17, -0.01, 1.27], ["Sb", -0.01, 1.87, -1.77], ["Sb", -0.04, -1.89, -1.75], ["Al", 2.1, -2.02, 2.63], ["Al", 2.1, 2.04, 2.65], ["Al", -2.15, 2.02, 2.64], ["Al", -2.14, -2.03, 2.64], ["Al", -0.02, 4.0, -0.08], ["Al", -0.01, -4.01, -0.07], ["Al", 4.19, 0.01, -0.03], ["Al", -4.22, -0.01, -0.05], ["Al", 2.08, -2.07, -3.3], ["Al", 2.1, 2.06, -3.33], ["Al", -2.11, 2.06, -3.34], ["Al", -2.14, -2.1, -3.33]]}}}, "notes": {"on all the methods": ["Charges from +3 to −3 were calculated, in a supercell of 48 atoms whose images lie 11.1 Å apart. There, at one mean-value k-point, away from Γ, VASP relaxed 67 defect structures with PBEsol, and then, with r²SCAN+rVV10, the best at each charge that the defect held. A relaxation stops, often at its first step in the second functional, once it is predicted to gain under 4 meV more in the first or 8 meV in the second (16 after its first step), and that gain is counted. One that runs out of steps may have up to 50 meV left. The size correction (after Kumagai and Oba) uses a static permittivity of 11.1 to 11.2 by axis. Of the structures in PBEsol, 32 began from random distortions, at charges of +1, 0, −1 and −2. Where PBEsol left other forms near the best there, the lowest few were relaxed in r²SCAN+rVV10 too. Last, three in PBEsol began from the best structure of a nearby charge. That stage found no clearly lower state that is counted. Since the first supercell's size can decide between close structures, one more of them, at a charge of 0, was relaxed in r²SCAN+rVV10 in a larger one too. No clearly lower state came of that.", "Only the nearest neighbours are listed, so longer bonds may be left out.", "Every value leaves out spin–orbit coupling, which in r²SCAN+rVV10 narrows the host's gap by 0.17 eV (17%).", "The host was relaxed with its symmetry kept. On a coarser k-mesh that both codes took, VASP's gap with the supercell's PAW files differs from our DFT code's in HSE06 by +0.025 eV (+1.9%), and in DD-RSH-CAM by +0.101 eV (+7.2%). The conduction-band bottom is set by our DFT code's gap, so depths below it from VASP's cells would change by as much against VASP's own.", "DD-RSH-CAM's share of exact exchange comes from the electronic permittivity in r²SCAN, and wasn't made self-consistent. Fitted to the screening in the random-phase approximation on r²SCAN's bands, its inverse range is 1.17 Å⁻¹.", "The search can still miss a lower structure. In 91 settled defects of a random sample, twelve further random starting structures at each charge that they held lowered the least energy at some Fermi level by over 0.1 eV in 11, in r²SCAN's first supercell. The median of those falls was 0.4 eV (17% of the gap), and the largest 1.9 eV. Counting unstable charges too, 27 of 424 states fell by over 0.1 eV. This record's values include no such further random structures.", "To scale any error here, 0.1 eV is 7.5% of this crystal's gap in HSE06. The tests and other runs of ours that the methods' notes cite mostly used earlier builds of the programs."], "on r²SCAN+rVV10": ["Aligned by the mean electrostatic potential, HSE06's valence-band top lies 0.25 eV below r²SCAN+rVV10's, and its conduction-band bottom 0.06 eV above r²SCAN+rVV10's, whose gap is 1.02 eV with the supercell's settings. Unless it is said below, a deep level stays put while those edges move, so its depth changes by that edge's shift.", "With r²SCAN+rVV10, VASP also relaxed the states that are stable or nearly so in a larger supercell, of 96 atoms whose images lie 14.5 Å apart, and corrected them likewise. That changed their energies by +0.08 eV at +1, +0.14 eV at 0, +0.21 eV at −1 and +0.09 eV at −2. In that cell they and the perfect crystal were last relaxed with four k-points in place of one, which by itself changed their energies by up to 0.22 eV. One more state was run in that cell, but at a charge of 0 in a form that isn't r²SCAN+rVV10's stable one, not every run there finished and came to rest, so its energy is less sure. The results include those changes, while the structures and the relaxation that follows a capture are the first cell's. Any other charge takes the change of the nearest one that was repeated. Counting from the valence-band top, the first cell alone gave (+1/0) at 0.32 eV; (0/−1) at 0.79 eV. A still larger cell might move the formation energy by up to as much again, either way.", "At a charge of −1, it has 2 As at 2.50 Å and 2 Sb at 2.57 Å, where Al had 2 As at 2.50 Å and 2 Sb at 2.63 Å. At a charge of 0, with one unpaired electron and 52% of the atoms' spin on one Pd, it has 2 As at 2.48 Å and 2 Sb at 2.62 Å, where Al had 2 As at 2.50 Å and 2 Sb at 2.63 Å, and lies 0.3 Å off the site. At a charge of +1, it has 2 As at 2.45 Å and 2 Sb at 2.65 Å, where Al had 2 As at 2.50 Å and 2 Sb at 2.63 Å, and lies 0.3 Å off the site.", "These energies put the crystal 37 meV per atom above its competing phases of other formulas, so it is taken as level with them, which narrows the chemical potentials' range or fixes them.", "At a charge of −1 the defect can capture a hole from the valence-band top, which frees 0.86 eV. The atoms then move, by 3.5 amu^½ Å in mass-weighted distance, and give 0.17 eV to phonons, so the emission peaks at 0.69 eV. Of that relaxation, 0.03 eV is the correction for the cell's size, mostly for the ions' polarisation beyond it. The motion and its forces are only those within the cell. By the forces that set off that motion, the phonons' mean energy is 22 meV, and so the Huang–Rhys factor is 7.4. That makes the band 0.14 eV wide at half its height in the cold, and 0.23 eV at 300 K. The two states' parabolas cross 0.72 eV up, which is the classical barrier to capture without light. Any error in HSE06's gap passes into these energies. Stiff modes rule the phonons' mean energy, so the Huang–Rhys factor is a lower bound. This isn't the light of a transition within Pd's own d or f shells, which wasn't calculated. In our tests of an earlier version of this method in GaN, emission peaks were 0.15 to 0.9 eV too low, or 4 to 26% of its gap.", "Where Pd has a partly filled d or f shell, its levels are less sure, since r²SCAN misplaces such a shell. The spin isn't settled, since in the first supercell, with two unpaired electrons the charge of −1 lies only about 0.10 eV higher than with none.", "These numbers aren't settled, and are only for information. With the Fermi level at the valence-band top, the formation energy came out at 3.59 eV at a charge of +3.", "At a charge of +2, where it isn't stable, the last carriers may be the band's own, which only so small a cell holds near the defect.", "The chemical potentials rest on energies at 0 K in r²SCAN+rVV10, by our DFT code, of the elements, the host and any competing phases, each relaxed within its symmetry and searched for lower magnetic states in small cells. Those phases were picked from lists of known and predicted crystals by earlier calculations and learned potentials' estimates, so one may have been missed. Unmeasured cells that seem to be only the host with a little of the guest weren't counted."], "on HSE06": ["Our DFT code then relaxed the perfect cell and eleven of the defect's structures in HSE06, on the same lattice but without dispersion forces. The perfect cell's atoms moved by up to 0.01 Å, which gained 0.01 eV, and the defect's structures were given the same moves beforehand. The valence-band top and the gap of 1.34 eV are HSE06's by our DFT code for the crystal's own cell, whose atoms were relaxed likewise, but on a k-mesh and with its symmetry kept. That widened the gap by 0.01 eV.", "At each structure's end our DFT code searched for a lower electronic state, with the net spin free. The atoms were held in that search, so it can miss a state that is lower only once they have moved. For the states that count it found none more than 0.03 eV lower.", "With r²SCAN+rVV10, VASP also relaxed the states that are stable or nearly so in a larger supercell, of 96 atoms whose images lie 14.5 Å apart, and corrected them likewise. That changed their energies by +0.08 eV at +1, +0.14 eV at 0, +0.21 eV at −1 and +0.09 eV at −2. In that cell they and the perfect crystal were last relaxed with four k-points in place of one, which by itself changed their energies by up to 0.22 eV. One more state was run in that cell, but at a charge of 0 in a form that isn't r²SCAN+rVV10's stable one, not every run there finished and came to rest, so its energy is less sure. HSE06 wasn't run in that cell, and its energies at those charges are given the same changes. Any other charge takes the change of the nearest one that was repeated.", "As the Fermi level rises through the gap, the defect's charge goes from +1 to 0, then −1, then −2. (+1/0) lies 0.26 eV above the valence-band top and 1.08 eV below the conduction-band bottom. (0/−1) lies 0.73 eV above the valence-band top and 0.61 eV below the conduction-band bottom. (−1/−2) lies 1.30 eV above the valence-band top and 0.05 eV below the conduction-band bottom.", "Counting from the valence-band top, the study from r²SCAN+rVV10's energies, in HSE06's gap of 1.33 eV on r²SCAN's structure, has (+1/0) at 0.39 eV; (0/−1) at 0.86 eV.", "At a charge of −1, it has 2 As at 2.51 Å and 2 Sb at 2.56 Å, where Al had 2 As at 2.50 Å and 2 Sb at 2.62 Å. At a charge of 0, with one unpaired electron and 35% of the atoms' spin on one Pd, it has 2 As at 2.48 Å and 2 Sb at 2.61 Å, where Al had 2 As at 2.50 Å and 2 Sb at 2.62 Å, and lies 0.3 Å off the site. At a charge of −2, with one unpaired electron and 67% of the atoms' spin on one Pd and two Sb, it has 2 As at 2.49 Å and 2 Sb at 2.59 Å, where Al had 2 As at 2.50 Å and 2 Sb at 2.62 Å. At a charge of +1, it has 2 As at 2.44 Å and 2 Sb at 2.65 Å, where Al had 2 As at 2.50 Å and 2 Sb at 2.62 Å, and lies 0.4 Å off the site.", "The defect's own relaxation in HSE06 gained 0.01 eV at +3, 0.01 eV at +2, 0.01 eV at +1, 0.01 eV at 0, 0.01 eV at −1, 0.01 eV at −2 and 0.02 eV at −3.", "At a charge of −1 the defect can capture a hole from the valence-band top, which frees 0.73 eV. The atoms then move, by 3.7 amu^½ Å in mass-weighted distance, and give 0.21 eV to phonons, so the emission peaks at 0.53 eV. Of that relaxation, 0.03 eV is the correction for the cell's size, mostly for the ions' polarisation beyond it. The motion and its forces are only those within the cell. By the forces that set off that motion, the phonons' mean energy is 24 meV, and so the Huang–Rhys factor is 8.8. That makes the band 0.16 eV wide at half its height in the cold, and 0.25 eV at 300 K. The two states' parabolas cross 0.33 eV up, which is the classical barrier to capture without light. Any error in HSE06's gap passes into these energies. Stiff modes rule the phonons' mean energy, so the Huang–Rhys factor is a lower bound. This isn't the light of a transition within Pd's own d or f shells, which wasn't calculated. This hybrid's light, as it's calculated here, wasn't checked against measurement.", "Where Pd has a partly filled d or f shell, its levels are less sure, since its starting structures and spins come from semilocal functionals, and a hybrid too can misplace such a shell. That near the conduction-band bottom, and at so high a charge, (−1/−2) may not lie in the gap at all, given the error of the correction for the cell's size."], "on DD-RSH-CAM": ["Our DFT code then relaxed the perfect cell and eleven of the defect's structures in DD-RSH-CAM, on the same lattice but without dispersion forces. The perfect cell's atoms moved by up to 0.01 Å, which gained 0.00 eV, and the defect's structures were given the same moves beforehand. The valence-band top and the gap of 1.42 eV are DD-RSH-CAM's by our DFT code for the crystal's own cell, whose atoms were relaxed likewise, but on a k-mesh and with its symmetry kept. That widened the gap by 0.01 eV. DD-RSH-CAM's share of exact exchange falls from 100% at short range to 11% at long range, which is the inverse of the crystal's electronic permittivity, and is half way between at 0.4 Å.", "At each structure's end our DFT code searched for a lower electronic state, with the net spin free. The atoms were held in that search, so it can miss a state that is lower only once they have moved. For the states that count it found none more than 0.03 eV lower.", "With r²SCAN+rVV10, VASP also relaxed the states that are stable or nearly so in a larger supercell, of 96 atoms whose images lie 14.5 Å apart, and corrected them likewise. That changed their energies by +0.08 eV at +1, +0.14 eV at 0, +0.21 eV at −1 and +0.09 eV at −2. In that cell they and the perfect crystal were last relaxed with four k-points in place of one, which by itself changed their energies by up to 0.22 eV. One more state was run in that cell, but at a charge of 0 in a form that isn't r²SCAN+rVV10's stable one, not every run there finished and came to rest, so its energy is less sure. DD-RSH-CAM wasn't run in that cell, and its energies at those charges are given the same changes. Any other charge takes the change of the nearest one that was repeated.", "As the Fermi level rises through the gap, the defect's charge goes from +1 to 0, then −1, then −2. (+1/0) lies 0.29 eV above the valence-band top and 1.13 eV below the conduction-band bottom. (0/−1) lies 0.78 eV above the valence-band top and 0.64 eV below the conduction-band bottom. (−1/−2) lies 1.32 eV above the valence-band top and 0.10 eV below the conduction-band bottom.", "Counting from the valence-band top, the study from r²SCAN+rVV10's energies, in HSE06's gap of 1.3 eV, has (+1/0) at 0.39 eV; (0/−1) at 0.86 eV. That puts (+1/0) 0.95 eV and (0/−1) 0.47 eV below HSE06's conduction-band bottom.", "At a charge of −1, it has 2 As at 2.52 Å and 2 Sb at 2.55 Å, where Al had 2 As at 2.50 Å and 2 Sb at 2.62 Å. At a charge of 0, with one unpaired electron and 39% of the atoms' spin on one Pd, it has 2 As at 2.48 Å and 2 Sb at 2.61 Å, where Al had 2 As at 2.50 Å and 2 Sb at 2.62 Å, and lies 0.3 Å off the site. At a charge of −2, with one unpaired electron and 69% of the atoms' spin on one Pd and two Sb, it has 2 As at 2.49 Å and 2 Sb at 2.59 Å, where Al had 2 As at 2.50 Å and 2 Sb at 2.62 Å. At a charge of +1, it has 2 As at 2.44 Å and 2 Sb at 2.64 Å, where Al had 2 As at 2.50 Å and 2 Sb at 2.62 Å, and lies 0.4 Å off the site.", "The defect's own relaxation in DD-RSH-CAM gained 0.01 eV at +3, 0.01 eV at +2, 0.02 eV at +1, 0.01 eV at 0, 0.01 eV at −1, 0.01 eV at −2 and 0.02 eV at −3.", "At a charge of −1 the defect can capture a hole from the valence-band top, which frees 0.78 eV. The atoms then move, by 3.8 amu^½ Å in mass-weighted distance, and give 0.22 eV to phonons, so the emission peaks at 0.56 eV. Of that relaxation, 0.03 eV is the correction for the cell's size, mostly for the ions' polarisation beyond it. The motion and its forces are only those within the cell. By the forces that set off that motion, the phonons' mean energy is 23 meV, and so the Huang–Rhys factor is 9.5. That makes the band 0.17 eV wide at half its height in the cold, and 0.26 eV at 300 K. The two states' parabolas cross 0.36 eV up, which is the classical barrier to capture without light. Any error in DD-RSH-CAM's gap passes into these energies. Stiff modes rule the phonons' mean energy, so the Huang–Rhys factor is a lower bound. This isn't the light of a transition within Pd's own d or f shells, which wasn't calculated. This hybrid's light, as it's calculated here, wasn't checked against measurement.", "Where Pd has a partly filled d or f shell, its levels are less sure, since its starting structures and spins come from semilocal functionals, and a hybrid too can misplace such a shell. That near the conduction-band bottom, and at so high a charge, (−1/−2) may not lie in the gap at all, given the error of the correction for the cell's size."]}, "run_times": ["HSE06 single point, with a search for lower states, in our DFT code, 2 runs (48 atoms): 197 to 269 s each on 8 vCPUs (AMD EPYC, Intel Xeon).", "HSE06 relaxation, with a search for lower states, in our DFT code, 12 runs (48 atoms): 181 to 1,356 s each on 8 vCPUs (AMD EPYC, Intel Xeon).", "HSE06 band edges of the host in our DFT code, 2 runs (4 atoms): 6 s each on 16 vCPUs (AMD EPYC).", "HSE06 relaxation of the host's own cell in our DFT code (4 atoms): 9 s on 8 vCPUs (AMD EPYC).", "DD-RSH-CAM single point, with a search for lower states, in our DFT code, 2 runs (48 atoms): 254 to 467 s each on 8 vCPUs (AMD EPYC, Intel Xeon).", "DD-RSH-CAM relaxation, with a search for lower states, in our DFT code, 12 runs (48 atoms): 280 to 1,599 s each on 8 vCPUs (AMD EPYC, Intel Xeon).", "DD-RSH-CAM band edges of the host in our DFT code, 2 runs (4 atoms): 7 s each on 16 vCPUs (AMD EPYC).", "DD-RSH-CAM relaxation of the host's own cell in our DFT code (4 atoms): 16 s on 8 vCPUs (Intel Xeon).", "HSE06 single point of a reference in our DFT code, 2 runs (1 atoms): 7 to 12 s each on 8 vCPUs (AMD EPYC).", "r²SCAN+rVV10 single point, with a search for lower states, in our DFT code, 4 runs (48 atoms): 30 to 68 s each on 8 vCPUs (AMD EPYC).", "r²SCAN+rVV10 single point of a reference in our DFT code, 2 runs (1 atoms): 4 s each on 8 vCPUs (AMD EPYC, Intel Xeon).", "G₀W₀ of the host in our DFT code (4 atoms): 9 s on 16 vCPUs (AMD EPYC).", "G₀W₀ of a doped supercell in our DFT code, 2 runs (48 atoms): 67 to 98 s each on 16 vCPUs (AMD EPYC, Intel Xeon)."]}